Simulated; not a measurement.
{"formula": "C14H8Cl4N2OS", "space_group": "P-1", "property": "electric field gradients and quadrupole couplings", "method": {"name": "r²SCAN+rVV10", "program": "dft", "known_error": "In our tests on 74 crystals, 83 quadrupole couplings of various elements lay typically 10% from the measured ones, and within 25% four times in five, though small ones can be far off."}, "notes": ["The gradients are for atoms at rest. Vzz is the tensor's principal value of largest size. A coupling is the size of eQVzz/h, for the isotope's tabulated quadrupole moment Q (Stone, IAEA, INDC(NDS)-0833, 2021). A site's number counts its element's sites in the structure's order.", "Our tests had no ²H, and no ¹⁴N in a molecule. Where water or a CH₃, NH₃ or NH₄ group turns, a measured coupling is an average, and can be far smaller."], "caution": "Some of these results are doubtful; see the notes after them.", "values": {"sites": {"C1": {"Vzz_1e21_V_per_m2": 2.33, "asymmetry": 0.32}, "C2": {"Vzz_1e21_V_per_m2": 4.58, "asymmetry": 0.05}, "C3": {"Vzz_1e21_V_per_m2": -3.78, "asymmetry": 0.05}, "C4": {"Vzz_1e21_V_per_m2": 3.5, "asymmetry": 0.17}, "C5": {"Vzz_1e21_V_per_m2": 2.19, "asymmetry": 0.34}, "C6": {"Vzz_1e21_V_per_m2": 1.67, "asymmetry": 0.87}, "C7": {"Vzz_1e21_V_per_m2": 3.37, "asymmetry": 0.07}, "C8": {"Vzz_1e21_V_per_m2": -2.82, "asymmetry": 0.9}, "C9": {"Vzz_1e21_V_per_m2": -2.46, "asymmetry": 0.94}, "C10": {"Vzz_1e21_V_per_m2": -2.58, "asymmetry": 0.8}, "C11": {"Vzz_1e21_V_per_m2": 2.12, "asymmetry": 0.34}, "C12": {"Vzz_1e21_V_per_m2": -1.73, "asymmetry": 0.06}, "C13": {"Vzz_1e21_V_per_m2": -2.67, "asymmetry": 0.78}, "C14": {"Vzz_1e21_V_per_m2": 2.3, "asymmetry": 0.37}, "H1": {"Vzz_1e21_V_per_m2": 2.72, "asymmetry": 0.09, "isotope": "2H", "quadrupole_coupling_size_MHz": 0.188, "highest_NQR_line_MHz": 0.145}, "H2": {"Vzz_1e21_V_per_m2": 2.87, "asymmetry": 0.07, "isotope": "2H", "quadrupole_coupling_size_MHz": 0.198, "highest_NQR_line_MHz": 0.152}, "H3": {"Vzz_1e21_V_per_m2": 2.82, "asymmetry": 0.1, "isotope": "2H", "quadrupole_coupling_size_MHz": 0.195, "highest_NQR_line_MHz": 0.151}, "H4": {"Vzz_1e21_V_per_m2": 2.81, "asymmetry": 0.03, "isotope": "2H", "quadrupole_coupling_size_MHz": 0.194, "highest_NQR_line_MHz": 0.147}, "H5": {"Vzz_1e21_V_per_m2": 2.82, "asymmetry": 0.09, "isotope": "2H", "quadrupole_coupling_size_MHz": 0.195, "highest_NQR_line_MHz": 0.151}, "H6": {"Vzz_1e21_V_per_m2": 2.85, "asymmetry": 0.05, "isotope": "2H", "quadrupole_coupling_size_MHz": 0.197, "highest_NQR_line_MHz": 0.15}, "H7": {"Vzz_1e21_V_per_m2": 2.75, "asymmetry": 0.1, "isotope": "2H", "quadrupole_coupling_size_MHz": 0.19, "highest_NQR_line_MHz": 0.147}, "H8": {"Vzz_1e21_V_per_m2": 2.69, "asymmetry": 0.08, "isotope": "2H", "quadrupole_coupling_size_MHz": 0.186, "highest_NQR_line_MHz": 0.143}, "O": {"Vzz_1e21_V_per_m2": 16.9, "asymmetry": 0.64, "isotope": "17O", "quadrupole_coupling_size_MHz": 10.5, "highest_NQR_line_MHz": 2.94}, "N1": {"Vzz_1e21_V_per_m2": -7.57, "asymmetry": 0.67, "isotope": "14N", "quadrupole_coupling_size_MHz": 3.74, "highest_NQR_line_MHz": 3.43}, "N2": {"Vzz_1e21_V_per_m2": -9.06, "asymmetry": 0.03, "isotope": "14N", "quadrupole_coupling_size_MHz": 4.48, "highest_NQR_line_MHz": 3.39}, "S": {"Vzz_1e21_V_per_m2": -17.6, "asymmetry": 0.14, "isotope": "33S", "quadrupole_coupling_size_MHz": 29.5, "highest_NQR_line_MHz": 14.8}, "Cl1": {"Vzz_1e21_V_per_m2": 37.6, "asymmetry": 0.22, "Vzz_axis": "towards a neighbouring C", "isotope": "35Cl", "quadrupole_coupling_size_MHz": 74.2, "highest_NQR_line_MHz": 37.4}, "Cl2": {"Vzz_1e21_V_per_m2": 37.1, "asymmetry": 0.22, "Vzz_axis": "towards a neighbouring C", "isotope": "35Cl", "quadrupole_coupling_size_MHz": 73.4, "highest_NQR_line_MHz": 37.0}, "Cl3": {"Vzz_1e21_V_per_m2": 36.8, "asymmetry": 0.15, "Vzz_axis": "towards a neighbouring C", "isotope": "35Cl", "quadrupole_coupling_size_MHz": 72.6, "highest_NQR_line_MHz": 36.5}, "Cl4": {"Vzz_1e21_V_per_m2": 20.3, "asymmetry": 0.11, "Vzz_axis": "towards a neighbouring S", "isotope": "35Cl", "quadrupole_coupling_size_MHz": 40.2, "highest_NQR_line_MHz": 20.1}}}, "structure": {"cell": {"a": 6.864, "b": 9.583, "c": 12.029, "alpha": 94.46, "beta": 107.35, "gamma": 101.16}, "sites": [["C", "2i", 0.2, 0.0601, 0.1525], ["C", "2i", 0.2074, 0.3626, 0.9876], ["C", "2i", 0.2092, 0.2013, 0.1279], ["C", "2i", 0.2151, 0.0308, 0.2645], ["C", "2i", 0.2338, 0.3124, 0.2169], ["C", "2i", 0.2383, 0.141, 0.3549], ["C", "2i", 0.2474, 0.2814, 0.3293], ["C", "2i", 0.251, 0.1063, 0.4725], ["C", "2i", 0.2486, 0.7838, 0.6082], ["C", "2i", 0.2561, 0.7364, 0.715], ["C", "2i", 0.2619, 0.9319, 0.5967], ["C", "2i", 0.2788, 0.0249, 0.6981], ["C", "2i", 0.2807, 0.8353, 0.8148], ["C", "2i", 0.2901, 0.9786, 0.8064], ["H", "2i", 0.0808, 0.4069, 0.0029], ["H", "2i", 0.1807, 0.9751, 0.0826], ["H", "2i", 0.1909, 0.354, 0.8944], ["H", "2i", 0.2092, 0.9219, 0.2838], ["H", "2i", 0.244, 0.4223, 0.2001], ["H", "2i", 0.2668, 0.3674, 0.3985], ["H", "2i", 0.3051, 0.0532, 0.8826], ["H", "2i", 0.3586, 0.4323, 0.0396], ["O", "2i", 0.1925, 0.2198, 0.0156], ["N", "2i", 0.2446, 0.2154, 0.551], ["N", "2i", 0.2548, 0.9732, 0.4914], ["S", "2i", 0.2824, 0.2024, 0.684], ["Cl", "2i", 0.2242, 0.6674, 0.4875], ["Cl", "2i", 0.2319, 0.5579, 0.7268], ["Cl", "2i", 0.3015, 0.7768, 0.9484], ["Cl", "2i", 0.355, 0.6965, 0.2101]], "relaxed_in": "r²SCAN+rVV10", "starting_structure": "a measured one from the Crystallography Open Database"}, "ground_state": {"method": "r²SCAN+rVV10", "program": "dft", "energy_above_hull_meV_per_atom": 329, "magnetic_order": "none"}, "notes_on_the_results": {"notes": ["By Löwdin's projections, Cl1's p orbital along the axis of Vzz holds 1.24 electrons, and the two across it 1.92 each on average; Cl2's p orbital along the axis of Vzz holds 1.25 electrons, and the two across it 1.92 each on average; Cl3's p orbital along the axis of Vzz holds 1.24 electrons, and the two across it 1.92 each on average. These counts move charge from anions to cations, so they compare only between sites with like neighbours, and to about 0.03 electron. In our tests such counts followed large changes of a gradient, but not always those of about 10%.", "Where the asymmetry is near 1, Vzz's sign and axis say little.", "The remaining notes are on the crystal's structure and ground state.", "In our tests on crystals of molecules, so narrow a gap in r²SCAN+rVV10 was typically 25 to 40% narrower than HSE06's, which may itself be too narrow."]}, "run_times": {"this_property": ["r²SCAN+rVV10 single point with electric field gradients (60 atoms, 64 k-points): 42 s on 16 vCPUs (Intel Xeon).", "r²SCAN+rVV10 single point (60 atoms, 64 k-points): 86 s on 16 vCPUs (Intel Xeon).", "Together these used 34 vCPU-minutes."]}}